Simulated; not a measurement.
{"formula": "Nb3WS8", "space_group": "R3m", "property": "magnetic ground state among collinear orders", "method": {"name": "r²SCAN+rVV10", "program": "dft", "known_error": "On metals with no moment on V to Ni or in an f shell in our tests, it told rightly whether a magnet has a net moment or is an antiferromagnet in 4 of 7, gave moments to 7 of 18 that have no magnetic order, and made weak magnets' moments several times too large. Its competing phases and elements may have used any of our builds. Put on one zero, their energies agreed within 0.13 meV per atom in nine of ten, but about one magnetic run in fifty ended in another state."}, "notes": ["The moments are spins alone, and a site's is that within a sphere whose radius is about 0.4 of its atom's shortest bond.", "A label such as Nb1 counts that element's sites, in the structure's order.", "The values with spin–orbit coupling rest on a further run, with no atom moved and the spins started along c. All the others leave it out.", "r²SCAN+rVV10 can give a metal moments that are too large, or that the real one lacks, and can choose the wrong order."], "caution": "Some of these results are doubtful; see the notes after them.", "values": {"magnetic_order": "ferromagnetic", "kind_of_order_is_decided_in_this_method": false, "net_moment_μB_per_formula_unit": 2.47, "magnetisation_T": 0.12, "site_moments_μB": {"Nb1": 0.43, "Nb2": 0.43, "Nb3": 0.43}, "spin_polarisation_at_fermi_level_percent": -73, "with_spin_orbit": {"sizes_of_spin_moments_μB": {"Nb": 0.45}, "net_spin_moment_μB_per_formula_unit": 2.57}, "without_it_on_the_same_k_points": {"sizes_of_spin_moments_μB": {"Nb": 0.45}, "net_spin_moment_μB_per_formula_unit": 2.57}, "list_of_orders": [{"order": "parallel spins", "energy_meV_per_magnetic_atom": 0}, {"order": "spins opposed in none of the Nb1–Nb2 pairs at 6.43 Å, none of the Nb2–Nb3 pairs at 6.43 Å and all of the Nb1–Nb3 pairs at 12.35 Å", "energy_meV_per_magnetic_atom": 0.0}, {"order": "spins opposed in all of the Nb1–Nb2 pairs at 6.43 Å, none of the Nb2–Nb3 pairs at 6.43 Å and all of the Nb1–Nb3 pairs at 12.35 Å", "energy_meV_per_magnetic_atom": 1.1}]}, "structure": {"cell": {"a": 3.299, "c": 73.476}, "sites": [["Nb", "3a", 0, 0, 0], ["Nb", "3a", 0, 0, 0.2497], ["Nb", "3a", 0, 0, 0.4994], ["W", "3a", 0, 0, 0.7497], ["S", "3a", 0, 0, 0.0624], ["S", "3a", 0, 0, 0.1037], ["S", "3a", 0, 0, 0.312], ["S", "3a", 0, 0, 0.3548], ["S", "3a", 0, 0, 0.5617], ["S", "3a", 0, 0, 0.6044], ["S", "3a", 0, 0, 0.8113], ["S", "3a", 0, 0, 0.8541]], "relaxed_in": "r²SCAN+rVV10", "starting_structure": "a calculated one from the Materials Project"}, "ground_state": {"method": "r²SCAN+rVV10", "program": "dft", "energy_above_hull_meV_per_atom": 18}, "notes_on_the_results": {"notes": ["By their coarse meshes of k-points, the list's energies can be several meV off.", "The polarisation is averaged over about 0.1 eV, and is negative since it favours the minority spin.", "The magnetic order is undecided, since the lowest states are too close to rank with confidence. One of them has opposed spins and no net moment, and the values are for another.", "This is the lowest state found from 17 collinear starts. The list's distances and energies, per Nb, are from rougher runs with fewer k-points, on the structure relaxed from parallel spins. With the two compared states relaxed and with the full k-points, the best other state lies within 0.1 meV per Nb of it. The list leaves out further states, from +1.1 up."]}}